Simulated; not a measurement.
{"material": "In₀.₁₂₅Ga₀.₈₇₅As₀.₇₅Sb₀.₂₅/MgS₀.₅₆₂₅Te₀.₄₃₇₅ on InP(110)", "family": "junctions between semiconductors of different families", "design": {"substrate": "InP", "face": "110", "first": "In0.125Ga0.875As0.75Sb0.25", "second": "MgS0.5625Te0.4375"}, "junction": "In₀.₁₂₅Ga₀.₈₇₅As₀.₇₅Sb₀.₂₅/MgS₀.₅₆₂₅Te₀.₄₃₇₅ on InP(110)", "substrate": "InP", "face": "110", "method": "VASP. Each layer is strained to the substrate's lattice and relaxed in r²SCAN+rVV10. Its band edges are HSE06's, plus the shift that spin–orbit coupling gives the valence edge in r²SCAN. A superlattice of the two, relaxed in r²SCAN, lines them up. An alloy's conduction edge is the centre of its lowest unfolded valley. Its valence edge comes from the centre of its cell's three top levels, split again by the standard three-band formula, with its parents' calculated splitting under this strain and the cell's own strength of spin–orbit coupling.", "check_against_measurements": {"summary": "Against 14 measured junctions between families, the barrier for holes missed by 0.38 eV on average and by up to 0.75. Ten have germanium or its tin alloy as one side, six of them from one laboratory, and all ten steps came out too large in size. Only two join a III–V to a II–VI, and both came out about 0.2 eV too small. The other two, with silicon and copper chloride, came out 0.6 eV too small, and silicon-rich layers were left out of these rules after that was seen. Ten were measured on (001), where the offset depends on the interface's make-up, and all were calculated on (110). Barriers for electrons missed by 0.34 on average, their changes were no better than predicting none, and the gaps weren't scored.", "properties": {"barrier for holes": {"bar": "missed, with values 0.38 eV off on average against a bar of 0.34, though its error in a change is 0.17 where predicting no change has 0.49", "least_change_taken_as_resolved": "0.65 eV"}}, "failed": {"barrier for electrons": "an error in a change of 0.34 eV, against a bar of 0.17 and 0.33 for predicting no change"}}, "limits": "The atoms are at rest and the interfaces abrupt. Each layer is taken as coherent and uniform, whether or not it could be grown so. This method's gaps are mostly too small, by up to about 0.3 eV in cubic III–V compounds, 0.5 in cubic II–VI ones and 0.9 in ZnO, so it can close a narrow gap that is really open. Real interfaces between families mix and dope each other, which is left out. Against the centre of the top levels in cells of 256 atoms, in r²SCAN without spin–orbit coupling, an alloy's valence edge was mostly within 0.04 eV, but up to 0.12 too low in alloys of very unlike anions, whose highest, partly localised level lay up to 0.18 above it. The small cell also mixes the valleys, so the conduction edge can lie 0.3 eV above the cell's lowest level, and is then uncertain by about 0.1.", "definition": "A barrier is the step in energy that a carrier meets in passing from the first layer into the second, as the mean of the superlattice's two interfaces. For electrons it is the second layer's conduction edge less the first's, and for holes the first layer's valence edge less the second's.", "barriers_eV": {"HSE06": {"electrons": 1.03, "holes": 1.295}, "HSE06 with spin–orbit coupling": {"electrons": 1.03, "holes": 1.298}}, "alignment_as_calculated": "of type I, with both carriers in the first layer", "first_layer": {"material": "In0.125Ga0.875As0.75Sb0.25", "cell": "one special quasirandom structure of 32 atoms", "unstrained_a_by_Vegards_law_A": 5.819, "mean_strain_in_plane_percent": 1.13, "strain_along_growth_axis_percent": -0.41, "mean_tensile_stress_in_plane_GPa": 1.6, "mean_bond_lengths_A": {"Ga–As": 2.488, "Ga–Sb": 2.624, "In–As": 2.622, "In–Sb": 2.736}, "band_gap_eV": {"HSE06": 0.6, "HSE06 with spin–orbit coupling": 0.49}, "HSE06_valleys_above_conduction_edge_eV": {"Γ": [0.0], "L": [0.54, 0.54, 0.68, 0.7], "X": [1.18, 1.18, 1.06], "Δ": [1.11, 1.1, 1.07]}, "splitting_of_top_two_valence_bands_from_its_parents_under_this_strain_eV": 0.089, "small_cells_own_highest_level_above_the_valence_edge_eV": 0.026, "structure_before_relaxing": {"cell_A": [[8.323, 0.0, 0.0], [0.0, 11.77, 0.0], [0.0, 0.0, 8.174]], "symbols": ["Ga", "As", "In", "As", "In", "As", "Ga", "As", "Ga", "As", "Ga", "As", "Ga", "As", "Ga", "Sb", "Ga", "As", "Ga", "As", "Ga", "As", "Ga", "Sb", "Ga", "Sb", "Ga", "As", "Ga", "As", "Ga", "Sb"], "positions_A": [[0.0, 0.0, 1.022], [0.0, 1.471, 3.065], [2.081, 2.942, 3.065], [2.081, 4.414, 1.022], [0.0, 0.0, 5.109], [0.0, 1.471, 7.152], [2.081, 2.942, 7.152], [2.081, 4.414, 5.109], [0.0, 5.885, 1.022], [0.0, 7.356, 3.065], [2.081, 8.828, 3.065], [2.081, 10.299, 1.022], [0.0, 5.885, 5.109], [0.0, 7.356, 7.152], [2.081, 8.828, 7.152], [2.081, 10.299, 5.109], [4.161, 0.0, 1.022], [4.161, 1.471, 3.065], [6.242, 2.942, 3.065], [6.242, 4.414, 1.022], [4.161, 0.0, 5.109], [4.161, 1.471, 7.152], [6.242, 2.942, 7.152], [6.242, 4.414, 5.109], [4.161, 5.885, 1.022], [4.161, 7.356, 3.065], [6.242, 8.828, 3.065], [6.242, 10.299, 1.022], [4.161, 5.885, 5.109], [4.161, 7.356, 7.152], [6.242, 8.828, 7.152], [6.242, 10.299, 5.109]]}, "structure_after_relaxing": {"cell_A": [[8.323, 0.0, 0.0], [0.0, 11.77, 0.0], [0.0, 0.0, 8.196]], "symbols": ["Ga", "As", "In", "As", "In", "As", "Ga", "As", "Ga", "As", "Ga", "As", "Ga", "As", "Ga", "Sb", "Ga", "As", "Ga", "As", "Ga", "As", "Ga", "Sb", "Ga", "Sb", "Ga", "As", "Ga", "As", "Ga", "Sb"], "positions_A": [[-0.002, -0.029, 0.984], [-0.077, 1.504, 2.918], [2.102, 2.981, 3.048], [2.081, 4.499, 0.927], [-0.019, 0.174, 5.151], [0.017, 1.589, 7.321], [2.081, 2.976, 7.217], [2.063, 4.478, 5.233], [-0.008, 5.86, 1.004], [0.019, 7.334, 3.026], [2.002, 8.824, 2.945], [2.061, 10.322, 1.001], [0.065, 5.968, 5.144], [0.004, 7.353, 7.22], [2.088, 8.752, 7.287], [2.141, 10.257, 5.131], [4.163, -0.057, 1.007], [4.237, 1.414, 3.024], [6.221, 2.899, 2.944], [6.241, 4.415, 1.003], [4.184, 0.117, 5.138], [4.148, 1.497, 7.219], [6.24, 2.89, 7.285], [6.249, 4.391, 5.129], [4.176, 5.783, 0.935], [4.146, 7.318, 3.028], [6.324, 8.794, 2.961], [6.262, 10.293, 0.991], [4.085, 5.902, 5.243], [4.157, 7.336, 7.246], [6.236, 8.722, 7.277], [6.185, 10.222, 5.147]]}}, "second_layer": {"material": "MgS0.5625Te0.4375", "cell": "one special quasirandom structure of 32 atoms", "unstrained_a_by_Vegards_law_A": 5.999, "mean_strain_in_plane_percent": -1.9, "strain_along_growth_axis_percent": 1.64, "mean_tensile_stress_in_plane_GPa": -1.2, "mean_bond_lengths_A": {"Mg–S": 2.467, "Mg–Te": 2.745}, "band_gap_eV": {"HSE06": 2.925, "HSE06 with spin–orbit coupling": 2.817}, "HSE06_valleys_above_conduction_edge_eV": {"Γ": [0.0], "X": [0.3, 0.3, 0.17], "Δ": [0.47, 0.47, 0.37], "L": [1.4, 1.4, 1.19, 1.19]}, "splitting_of_top_two_valence_bands_from_its_parents_under_this_strain_eV": 0.132, "small_cells_own_highest_level_above_the_valence_edge_eV": 0.111, "structure_before_relaxing": {"cell_A": [[8.323, 0.0, 0.0], [0.0, 11.77, 0.0], [0.0, 0.0, 8.582]], "symbols": ["Mg", "S", "Mg", "S", "Mg", "Te", "Mg", "S", "Mg", "S", "Mg", "S", "Mg", "Te", "Mg", "Te", "Mg", "S", "Mg", "S", "Mg", "S", "Mg", "Te", "Mg", "S", "Mg", "Te", "Mg", "Te", "Mg", "Te"], "positions_A": [[0.0, 0.0, 1.073], [0.0, 1.471, 3.218], [2.081, 2.942, 3.218], [2.081, 4.414, 1.073], [0.0, 0.0, 5.364], [0.0, 1.471, 7.509], [2.081, 2.942, 7.509], [2.081, 4.414, 5.364], [0.0, 5.885, 1.073], [0.0, 7.356, 3.218], [2.081, 8.828, 3.218], [2.081, 10.299, 1.073], [0.0, 5.885, 5.364], [0.0, 7.356, 7.509], [2.081, 8.828, 7.509], [2.081, 10.299, 5.364], [4.161, 0.0, 1.073], [4.161, 1.471, 3.218], [6.242, 2.942, 3.218], [6.242, 4.414, 1.073], [4.161, 0.0, 5.364], [4.161, 1.471, 7.509], [6.242, 2.942, 7.509], [6.242, 4.414, 5.364], [4.161, 5.885, 1.073], [4.161, 7.356, 3.218], [6.242, 8.828, 3.218], [6.242, 10.299, 1.073], [4.161, 5.885, 5.364], [4.161, 7.356, 7.509], [6.242, 8.828, 7.509], [6.242, 10.299, 5.364]]}, "structure_after_relaxing": {"cell_A": [[8.323, 0.0, 0.0], [0.0, 11.77, 0.0], [0.0, 0.0, 8.623]], "symbols": ["Mg", "S", "Mg", "S", "Mg", "Te", "Mg", "S", "Mg", "S", "Mg", "S", "Mg", "Te", "Mg", "Te", "Mg", "S", "Mg", "S", "Mg", "S", "Mg", "Te", "Mg", "S", "Mg", "Te", "Mg", "Te", "Mg", "Te"], "positions_A": [[0.182, 0.025, 1.268], [0.059, 1.578, 3.148], [2.093, 2.95, 3.216], [2.112, 4.338, 1.181], [0.015, 0.24, 5.179], [0.044, 1.556, 7.606], [2.208, 3.231, 7.555], [2.099, 4.316, 5.284], [0.011, 5.64, 1.26], [0.07, 7.237, 3.153], [2.094, 8.707, 3.047], [2.131, 10.346, 1.192], [0.19, 5.848, 5.177], [0.075, 7.179, 7.593], [2.08, 9.045, 7.757], [2.137, 10.319, 5.314], [3.985, 0.197, 1.093], [4.101, 1.543, 3.174], [6.227, 2.768, 3.045], [6.216, 4.356, 1.195], [4.158, 0.419, 5.404], [4.081, 1.609, 7.624], [6.068, 3.04, 7.759], [6.23, 4.318, 5.307], [4.157, 5.696, 1.299], [4.097, 7.253, 3.177], [6.238, 8.487, 3.218], [6.2, 10.331, 1.168], [3.977, 5.858, 5.175], [4.091, 7.178, 7.598], [6.247, 8.829, 7.526], [6.198, 10.342, 5.272]]}}, "superlattice_before_relaxing": {"cell_A": [[8.323, 0.0, 0.0], [0.0, 11.77, 0.0], [0.0, 0.0, 33.637]], "symbols": ["Ga", "As", "In", "As", "In", "As", "Ga", "As", "Ga", "As", "Ga", "As", "Ga", "As", "Ga", "Sb", "Ga", "As", "Ga", "As", "Ga", "As", "Ga", "Sb", "Ga", "Sb", "Ga", "As", "Ga", "As", "Ga", "Sb", "Ga", "As", "In", "As", "In", "As", "Ga", "As", "Ga", "As", "Ga", "As", "Ga", "As", "Ga", "Sb", "Ga", "As", "Ga", "As", "Ga", "As", "Ga", "Sb", "Ga", "Sb", "Ga", "As", "Ga", "As", "Ga", "Sb", "Mg", "S", "Mg", "S", "Mg", "Te", "Mg", "S", "Mg", "S", "Mg", "S", "Mg", "Te", "Mg", "Te", "Mg", "S", "Mg", "S", "Mg", "S", "Mg", "Te", "Mg", "S", "Mg", "Te", "Mg", "Te", "Mg", "Te", "Mg", "S", "Mg", "S", "Mg", "Te", "Mg", "S", "Mg", "S", "Mg", "S", "Mg", "Te", "Mg", "Te", "Mg", "S", "Mg", "S", "Mg", "S", "Mg", "Te", "Mg", "S", "Mg", "Te", "Mg", "Te", "Mg", "Te"], "positions_A": [[8.321, 11.741, 0.984], [8.245, 1.504, 2.918], [2.102, 2.981, 3.048], [2.081, 4.499, 0.927], [8.304, 0.174, 5.151], [0.017, 1.589, 7.321], [2.081, 2.976, 7.217], [2.063, 4.478, 5.233], [8.314, 5.86, 1.004], [0.019, 7.334, 3.026], [2.002, 8.824, 2.945], [2.061, 10.322, 1.001], [0.065, 5.968, 5.144], [0.004, 7.353, 7.22], [2.088, 8.752, 7.287], [2.141, 10.257, 5.131], [4.163, 11.713, 1.007], [4.237, 1.414, 3.024], [6.221, 2.899, 2.944], [6.241, 4.415, 1.003], [4.184, 0.117, 5.138], [4.148, 1.497, 7.219], [6.24, 2.89, 7.285], [6.249, 4.391, 5.129], [4.176, 5.783, 0.935], [4.146, 7.318, 3.028], [6.324, 8.794, 2.961], [6.262, 10.293, 0.991], [4.085, 5.902, 5.243], [4.157, 7.336, 7.246], [6.236, 8.722, 7.277], [6.185, 10.222, 5.147], [8.321, 11.741, 9.18], [8.245, 1.504, 11.114], [2.102, 2.981, 11.244], [2.081, 4.499, 9.123], [8.304, 0.174, 13.347], [0.017, 1.589, 15.517], [2.081, 2.976, 15.413], [2.063, 4.478, 13.429], [8.314, 5.86, 9.2], [0.019, 7.334, 11.222], [2.002, 8.824, 11.141], [2.061, 10.322, 9.197], [0.065, 5.968, 13.34], [0.004, 7.353, 15.416], [2.088, 8.752, 15.483], [2.141, 10.257, 13.327], [4.163, 11.713, 9.203], [4.237, 1.414, 11.22], [6.221, 2.899, 11.14], [6.241, 4.415, 9.199], [4.184, 0.117, 13.334], [4.148, 1.497, 15.415], [6.24, 2.89, 15.481], [6.249, 4.391, 13.324], [4.176, 5.783, 9.131], [4.146, 7.318, 11.224], [6.324, 8.794, 11.157], [6.262, 10.293, 9.187], [4.085, 5.902, 13.439], [4.157, 7.336, 15.442], [6.236, 8.722, 15.473], [6.185, 10.222, 13.343], [0.182, 0.025, 17.66], [0.059, 1.578, 19.54], [2.093, 2.95, 19.608], [2.112, 4.338, 17.573], [0.015, 0.24, 21.571], [0.044, 1.556, 23.997], [2.208, 3.231, 23.947], [2.099, 4.316, 21.676], [0.011, 5.64, 17.652], [0.07, 7.237, 19.545], [2.094, 8.707, 19.439], [2.131, 10.346, 17.584], [0.19, 5.848, 21.569], [0.075, 7.179, 23.985], [2.08, 9.045, 24.149], [2.137, 10.319, 21.706], [3.985, 0.197, 17.485], [4.101, 1.543, 19.566], [6.227, 2.768, 19.437], [6.216, 4.356, 17.587], [4.158, 0.419, 21.796], [4.081, 1.609, 24.016], [6.068, 3.04, 24.151], [6.23, 4.318, 21.699], [4.157, 5.696, 17.691], [4.097, 7.253, 19.569], [6.238, 8.487, 19.61], [6.2, 10.331, 17.56], [3.977, 5.858, 21.567], [4.091, 7.178, 23.99], [6.247, 8.829, 23.918], [6.198, 10.342, 21.664], [0.182, 0.025, 26.283], [0.059, 1.578, 28.162], [2.093, 2.95, 28.23], [2.112, 4.338, 26.195], [0.015, 0.24, 30.193], [0.044, 1.556, 32.62], [2.208, 3.231, 32.57], [2.099, 4.316, 30.299], [0.011, 5.64, 26.274], [0.07, 7.237, 28.168], [2.094, 8.707, 28.062], [2.131, 10.346, 26.207], [0.19, 5.848, 30.192], [0.075, 7.179, 32.608], [2.08, 9.045, 32.772], [2.137, 10.319, 30.328], [3.985, 0.197, 26.107], [4.101, 1.543, 28.189], [6.227, 2.768, 28.06], [6.216, 4.356, 26.21], [4.158, 0.419, 30.419], [4.081, 1.609, 32.639], [6.068, 3.04, 32.774], [6.23, 4.318, 30.322], [4.157, 5.696, 26.314], [4.097, 7.253, 28.192], [6.238, 8.487, 28.233], [6.2, 10.331, 26.183], [3.977, 5.858, 30.19], [4.091, 7.178, 32.613], [6.247, 8.829, 32.541], [6.198, 10.342, 30.286]]}, "superlattice_after_relaxing": {"cell_A": [[8.323, 0.0, 0.0], [0.0, 11.77, 0.0], [0.0, 0.0, 33.637]], "symbols": ["Ga", "As", "In", "As", "In", "As", "Ga", "As", "Ga", "As", "Ga", "As", "Ga", "As", "Ga", "Sb", "Ga", "As", "Ga", "As", "Ga", "As", "Ga", "Sb", "Ga", "Sb", "Ga", "As", "Ga", "As", "Ga", "Sb", "Ga", "As", "In", "As", "In", "As", "Ga", "As", "Ga", "As", "Ga", "As", "Ga", "As", "Ga", "Sb", "Ga", "As", "Ga", "As", "Ga", "As", "Ga", "Sb", "Ga", "Sb", "Ga", "As", "Ga", "As", "Ga", "Sb", "Mg", "S", "Mg", "S", "Mg", "Te", "Mg", "S", "Mg", "S", "Mg", "S", "Mg", "Te", "Mg", "Te", "Mg", "S", "Mg", "S", "Mg", "S", "Mg", "Te", "Mg", "S", "Mg", "Te", "Mg", "Te", "Mg", "Te", "Mg", "S", "Mg", "S", "Mg", "Te", "Mg", "S", "Mg", "S", "Mg", "S", "Mg", "Te", "Mg", "Te", "Mg", "S", "Mg", "S", "Mg", "S", "Mg", "Te", "Mg", "S", "Mg", "Te", "Mg", "Te", "Mg", "Te"], "positions_A": [[8.317, 11.806, 1.209], [8.243, 1.677, 3.013], [2.106, 3.13, 3.094], [2.081, 4.521, 0.906], [8.306, 0.293, 5.218], [0.019, 1.717, 7.388], [2.081, 3.113, 7.277], [2.062, 4.621, 5.289], [8.326, 5.833, 1.193], [0.02, 7.473, 3.075], [2.015, 8.96, 2.991], [2.067, 10.49, 1.081], [0.068, 6.114, 5.206], [0.008, 7.485, 7.286], [2.091, 8.883, 7.369], [2.141, 10.37, 5.2], [4.158, 11.818, 1.176], [4.239, 1.585, 3.109], [6.217, 3.059, 3.021], [6.24, 4.47, 1.04], [4.184, 0.229, 5.195], [4.149, 1.63, 7.268], [6.242, 3.023, 7.363], [6.254, 4.536, 5.212], [4.161, 5.779, 1.096], [4.146, 7.449, 3.075], [6.312, 8.934, 3.0], [6.249, 10.465, 1.071], [4.085, 6.038, 5.303], [4.157, 7.464, 7.315], [6.236, 8.847, 7.342], [6.188, 10.336, 5.205], [8.323, 11.872, 9.254], [8.24, 1.613, 11.209], [2.102, 3.082, 11.328], [2.082, 4.616, 9.206], [8.297, 0.329, 13.48], [0.044, 1.726, 15.659], [2.086, 3.078, 15.425], [2.061, 4.619, 13.491], [8.319, 5.986, 9.26], [0.021, 7.476, 11.267], [2.007, 8.963, 11.229], [2.066, 10.457, 9.278], [0.079, 6.109, 13.369], [0.03, 7.369, 15.472], [2.097, 8.761, 15.459], [2.139, 10.41, 13.422], [4.165, 11.85, 9.256], [4.245, 1.534, 11.282], [6.226, 3.022, 11.228], [6.241, 4.542, 9.285], [4.186, 0.266, 13.411], [4.125, 1.632, 15.482], [6.241, 2.967, 15.501], [6.255, 4.542, 13.4], [4.172, 5.913, 9.206], [4.153, 7.457, 11.299], [6.329, 8.945, 11.211], [6.261, 10.429, 9.24], [4.075, 6.029, 13.506], [4.133, 7.344, 15.558], [6.227, 8.644, 15.368], [6.186, 10.355, 13.407], [0.209, -0.047, 17.551], [0.067, 1.458, 19.486], [2.093, 2.859, 19.532], [2.096, 4.312, 17.512], [0.018, 0.135, 21.523], [0.062, 1.435, 23.947], [2.228, 3.107, 23.887], [2.11, 4.19, 21.62], [0.011, 5.68, 17.479], [0.069, 7.099, 19.517], [2.089, 8.55, 19.377], [2.087, 10.123, 17.468], [0.19, 5.693, 21.526], [0.061, 7.059, 23.922], [2.072, 8.915, 24.037], [2.132, 10.204, 21.608], [3.963, -0.026, 17.536], [4.096, 1.43, 19.535], [6.232, 2.649, 19.321], [6.234, 4.304, 17.489], [4.14, 0.312, 21.753], [4.087, 1.484, 23.969], [6.081, 2.902, 24.067], [6.222, 4.177, 21.61], [4.159, 5.674, 17.536], [4.103, 7.122, 19.521], [6.246, 8.338, 19.609], [6.245, 10.169, 17.537], [3.98, 5.739, 21.514], [4.1, 7.071, 23.921], [6.25, 8.733, 23.858], [6.191, 10.248, 21.606], [0.183, -0.103, 26.226], [0.064, 1.469, 28.094], [2.1, 2.852, 28.151], [2.109, 4.228, 26.118], [0.005, 0.09, 30.095], [0.028, 1.39, 32.537], [2.247, 3.012, 32.438], [2.106, 4.199, 30.228], [0.006, 5.521, 26.213], [0.064, 7.085, 28.133], [2.094, 8.547, 27.935], [2.122, 10.207, 26.099], [0.173, 5.706, 30.181], [0.0, 7.206, 32.535], [2.062, 8.998, 32.625], [2.127, 10.188, 30.156], [3.968, 0.071, 26.052], [4.089, 1.421, 28.129], [6.219, 2.633, 27.971], [6.214, 4.225, 26.123], [4.147, 0.265, 30.352], [4.11, 1.367, 32.635], [6.053, 2.859, 32.674], [6.211, 4.175, 30.243], [4.157, 5.567, 26.23], [4.1, 7.11, 28.117], [6.237, 8.347, 28.176], [6.196, 10.21, 26.138], [3.983, 5.754, 30.139], [4.15, 7.229, 32.49], [6.248, 8.975, 32.626], [6.188, 10.217, 30.21]]}, "run_times": ["r²SCAN+rVV10 relaxation of a strained layer in VASP, 2 runs (32 atoms): 2,385 to 3,893 s each on 16 vCPUs (AMD EPYC, Intel Xeon).", "r²SCAN and HSE06 levels of a strained layer in VASP, 2 runs (32 atoms): 1,366 to 3,050 s each on 16 vCPUs (AMD EPYC).", "r²SCAN levels of a strained layer, without and with spin–orbit coupling, in VASP, 2 runs (32 atoms): 574 to 951 s each on 16 vCPUs (AMD EPYC).", "r²SCAN relaxation of the superlattice in VASP (128 atoms): 4,803 s on 60 vCPUs (AMD EPYC)."]}